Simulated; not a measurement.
{"material": "amorphous Zn₆₃Sn₃₇ oxide", "family": "amorphous oxide semiconductors", "design": {"base": "Sn", "second": "Zn", "second_percent": 63, "third": null, "third_percent": 0, "fourth": null, "fourth_percent": 0}, "nominal_atomic_percent": {"O": 57.81, "Sn": 15.61, "Zn": 26.58}, "method": "One cell of this glass, which learned potentials quenched from the melt and DFT then relaxed. One cell's values scatter about the glass's. Springs kept the hot anions from pairing. So fast a quench leaves more disorder than a real glass has, and the composition may really crystallise or unmix. VASP then calculated the cells in r²SCAN+rVV10 at one k-point, without spin. A cell counts as relaxed if no force is over 0.15 eV/Å. A learned potential proposes how the ions follow a strain or a field, and directions in which it slides are pinned. That can leave one cell's modulus a fifth too high. The moduli are Voigt's averages, an upper bound. Neighbours are counted within 1.32 times the cation's usual distance to its three nearest anions, and their means are over the cations. The mean bond length averages each kind of bond's median. The formation energy is from the elements' crystals and molecules, whose runs had their own cutoff and k-meshes, with no correction. The electrons' responses are plain r²SCAN's. ε∞ is from our DFT code, by perturbation theory on a 3×3×3 mesh, with the cells as VASP had relaxed them. The ions' part of κ is VASP's, with Born charges from a finite field at one k-point. The spectrum is VASP's, of independent electrons on a 3×3×3 mesh, with the empty bands raised by HSE06's shift. Tauc's line is fitted where α is 30,000 to 200,000 per cm, and no gap is given where it ends well below the cells' lowest transitions. The index is at 633 nm, from our DFT code's ε∞, with that spectrum's dispersion.", "check_against_measurements": {"summary": "Against measurements on dense films and bulk glasses of oxides and oxynitrides, this method's mean error, and its root-mean-square error in a change, were: density 1% low and 5% (45 cases); Young's modulus 18% low and 21% (29 cases); index 1% high and 3% (34 cases); dielectric constant κ 3% low and 37% (76 cases); Tauc gap 13% low and 23% (31 cases, and 1 with no value). Over amorphous materials of all sorts, they were 1% high and 2% for 50 bond lengths, and 1% high and 13% for 53 coordination numbers. No formation energy or thermal conductivity was compared. Those cases had ε∞ from VASP's finite field at one k-point, so the index and κ with our DFT code's ε∞ haven't been compared with measurements.", "properties": {"density": {"bar": "met", "least_change_taken_as_resolved": "12%"}, "Young's modulus": {"bar": "missed, with an error in a change of 21% (23% among films), against a bar of 11% and 64% for predicting no change", "least_change_taken_as_resolved": "26%"}, "refractive index": {"bar": "missed, with an error in a change of 4.1% among films, against a bar of 3.5% and 19% for predicting no change", "least_change_taken_as_resolved": "7%"}, "dielectric constant κ": {"bar": "missed, with an error in a change of 37% (45% among films), against a bar of 15% and 90% for predicting no change", "least_change_taken_as_resolved": "57%"}, "mean bond length": {"bar": "missed, with an error in a change of 2.7% among films, against a bar of 2% and 22% for predicting no change", "least_change_taken_as_resolved": "4%"}, "mean coordination number": {"bar": "missed, with an error in a change of 13% (15% among films), against a bar of 10% and 69% for predicting no change", "least_change_taken_as_resolved": "17%"}}}, "atoms_in_the_cell": {"O": 59, "Sn": 16, "Zn": 27}, "density_g_per_cm3": 6.242, "youngs_modulus_gpa": 123.995, "mean_coordination": 5.023, "mean_bond_length_angstrom": 2.034, "formation_energy_ev_per_atom": -1.68, "static_dielectric_constant": 13.869, "refractive_index": 2.141, "bulk_modulus_gpa": 123.199, "shear_modulus_gpa": 46.536, "electronic_dielectric_constant": 4.339, "hse06_gap_between_levels_at_gamma_ev": 2.353, "failures": [], "structure_from_the_learned_potential": {"cubic_cell_side_angstrom": 10.707, "positions_angstrom": {"O": [[4.725, 6.895, 10.44], [4.657, 6.158, 4.822], [1.735, 2.325, 4.609], [2.775, 4.417, 0.185], [6.436, 10.621, 2.476], [9.788, 5.732, 1.411], [9.919, 1.487, 4.01], [9.655, 10.533, 6.401], [10.077, 7.082, 9.216], [8.028, 8.31, 1.578], [7.236, 0.862, 9.759], [5.779, 4.298, 10.377], [3.544, 2.401, 2.419], [1.052, 0.6, 1.973], [8.607, 7.666, 6.32], [2.46, 1.735, 9.376], [8.389, 9.471, 9.082], [6.899, 0.343, 7.168], [7.269, 3.549, 2.641], [7.275, 4.202, 5.54], [6.328, 8.137, 7.854], [6.031, 9.31, 10.563], [8.639, 3.665, 10.036], [3.502, 10.681, 3.652], [0.166, 3.276, 1.46], [10.4, 2.707, 6.407], [4.549, 1.114, 5.928], [6.122, 9.042, 5.019], [3.332, 10.035, 1.03], [10.286, 7.191, 4.192], [2.533, 7.847, 3.218], [0.539, 4.541, 9.001], [5.082, 1.822, 0.357], [7.816, 2.777, 7.736], [7.39, 6.509, 3.81], [5.347, 7.863, 2.171], [2.39, 6.939, 8.368], [1.377, 9.503, 9.366], [4.802, 3.549, 5.075], [1.791, 4.996, 3.157], [9.757, 4.445, 4.248], [8.789, 0.928, 1.439], [4.9, 5.035, 2.393], [3.633, 8.574, 6.254], [9.585, 5.326, 7.135], [5.24, 2.584, 8.102], [0.719, 8.1, 6.783], [8.676, 9.523, 3.963], [10.089, 1.637, 9.086], [1.722, 5.571, 5.909], [7.295, 1.579, 4.841], [0.686, 9.951, 4.326], [5.047, 5.761, 7.356], [1.526, 6.841, 0.53], [7.481, 6.448, 9.676], [0.093, 8.967, 1.738], [2.791, 3.497, 7.266], [4.115, 10.227, 8.62], [1.782, 0.281, 7.006]], "Sn": [[6.658, 2.723, 9.535], [1.077, 5.093, 1.329], [6.203, 2.38, 6.348], [6.875, 8.521, 3.255], [0.623, 6.23, 7.703], [6.178, 4.837, 3.965], [9.983, 10.655, 2.723], [10.067, 8.75, 5.443], [4.455, 3.622, 1.079], [8.294, 7.691, 8.282], [9.67, 3.488, 8.123], [6.153, 9.966, 8.684], [0.491, 1.004, 5.582], [2.075, 9.668, 2.631], [2.429, 9.003, 7.723], [3.703, 4.909, 6.229]], "Zn": [[9.625, 7.456, 2.365], [4.383, 10.002, 5.227], [4.35, 8.559, 0.559], [7.537, 10.428, 5.456], [1.44, 6.657, 4.232], [4.636, 0.572, 2.099], [2.98, 6.366, 10.082], [3.656, 0.588, 10.262], [9.725, 2.196, 0.256], [0.823, 4.049, 4.905], [5.648, 5.824, 9.1], [3.66, 2.003, 4.412], [5.311, 7.498, 6.296], [0.97, 0.61, 8.922], [1.541, 2.345, 2.592], [6.621, 7.436, 0.472], [7.459, 10.345, 0.676], [8.757, 5.862, 5.271], [9.082, 5.573, 10.324], [3.466, 1.574, 7.537], [7.271, 1.633, 2.851], [4.03, 6.695, 3.001], [8.826, 2.896, 5.015], [0.419, 8.296, 10.518], [9.087, 4.203, 2.466], [2.239, 3.596, 9.114], [8.73, 0.471, 8.163]]}}, "structure_relaxed_by_dft": {"cubic_cell_side_angstrom": 10.703, "positions_angstrom": {"O": [[4.721, 6.885, 10.446], [4.651, 6.164, 4.814], [1.733, 2.32, 4.606], [2.775, 4.408, 0.19], [6.439, 10.609, 2.476], [9.786, 5.73, 1.415], [9.909, 1.484, 4.013], [9.654, 10.532, 6.401], [10.077, 7.078, 9.216], [8.029, 8.315, 1.571], [7.244, 0.864, 9.757], [5.776, 4.301, 10.371], [3.553, 2.401, 2.422], [1.047, 0.607, 1.972], [8.606, 7.671, 6.325], [2.458, 1.736, 9.379], [8.4, 9.467, 9.095], [6.904, 0.345, 7.167], [7.256, 3.551, 2.626], [7.271, 4.209, 5.534], [6.331, 8.139, 7.852], [6.027, 9.3, 10.55], [8.634, 3.66, 10.04], [3.493, 10.673, 3.656], [0.159, 3.272, 1.46], [10.389, 2.708, 6.4], [4.554, 1.115, 5.928], [6.123, 9.037, 5.02], [3.325, 10.035, 1.032], [10.278, 7.184, 4.201], [2.519, 7.84, 3.204], [0.541, 4.535, 8.998], [5.098, 1.819, 0.36], [7.795, 2.803, 7.737], [7.386, 6.514, 3.804], [5.344, 7.87, 2.168], [2.4, 6.926, 8.352], [1.378, 9.489, 9.362], [4.799, 3.552, 5.07], [1.789, 4.987, 3.153], [9.75, 4.443, 4.242], [8.78, 0.929, 1.44], [4.897, 5.042, 2.386], [3.635, 8.569, 6.252], [9.576, 5.321, 7.135], [5.231, 2.571, 8.11], [0.714, 8.098, 6.786], [8.675, 9.515, 3.962], [10.091, 1.639, 9.075], [1.716, 5.569, 5.906], [7.282, 1.583, 4.838], [0.691, 9.951, 4.331], [5.054, 5.759, 7.349], [1.523, 6.834, 0.527], [7.48, 6.442, 9.671], [0.093, 8.962, 1.742], [2.796, 3.497, 7.257], [4.105, 10.221, 8.614], [1.784, 0.279, 7.004]], "Sn": [[6.651, 2.72, 9.538], [1.075, 5.088, 1.322], [6.196, 2.387, 6.349], [6.873, 8.524, 3.25], [0.622, 6.225, 7.702], [6.171, 4.846, 3.959], [9.974, 10.653, 2.719], [10.065, 8.751, 5.444], [4.46, 3.62, 1.08], [8.294, 7.689, 8.287], [9.659, 3.486, 8.121], [6.143, 9.969, 8.676], [0.494, 1.006, 5.583], [2.068, 9.667, 2.63], [2.425, 8.994, 7.715], [3.701, 4.914, 6.22]], "Zn": [[9.615, 7.444, 2.371], [4.387, 10.0, 5.227], [4.344, 8.562, 0.55], [7.54, 10.43, 5.453], [1.436, 6.65, 4.228], [4.639, 0.567, 2.108], [2.977, 6.352, 10.073], [3.658, 0.591, 10.264], [9.719, 2.19, 0.253], [0.816, 4.044, 4.906], [5.642, 5.826, 9.096], [3.656, 2.002, 4.413], [5.327, 7.502, 6.283], [0.973, 0.605, 8.922], [1.548, 2.351, 2.586], [6.615, 7.415, 0.485], [7.471, 10.323, 0.663], [8.756, 5.864, 5.268], [9.084, 5.57, 10.323], [3.464, 1.563, 7.538], [7.264, 1.634, 2.842], [4.021, 6.701, 2.988], [8.816, 2.895, 5.006], [0.411, 8.297, 10.525], [9.09, 4.187, 2.459], [2.25, 3.596, 9.108], [8.736, 0.463, 8.165]]}}, "run_times": ["r²SCAN response to a field in our DFT code, 4 runs (97 to 102 atoms): 26 to 31 s each on one H100."]}